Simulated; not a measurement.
{"formula": "WO3", "space_group": "P4/nmm", "property": "electronic permittivity and Born charges", "method": {"name": "HSE06 perturbation theory, with the ions held, on the structure from r²SCAN", "program": "dft", "known_error": "In our tests of HSE06 on 19 crystals without moments, the electronic permittivity was typically 2% from the measured one, and at worst 35% too low."}, "notes": ["The indices and the reflectance, at normal incidence, hold well below the gap and above the vibrations, and the polarisability is by Clausius and Mossotti's relation. A single permittivity is a mean over directions, and the single index and the reflectance follow from the mean electronic permittivity. The principal indices are listed lowest first, and the birefringence is their spread.", "Tensors have x along a and y in the plane of a and b, and a Born tensor is that of the atom at its site's listed position, with a row for each direction of the field. An element's sites are numbered in the structure's order.", "The values leave out spin–orbit coupling.", "The remaining notes are on the crystal's structure and ground state.", "A real form can lie above another if it is made at high pressure or temperature. DFT can also misrank two forms, as r²SCAN puts rutile above anatase, and hcp Co above bcc."], "caution": "Some of these results are doubtful; see the notes after them.", "values": {"electronic_permittivity": 5.21, "refractive_index": 2.28, "principal_refractive_indices": [2.007, 2.408, 2.408], "birefringence": 0.402, "reflectance_below_the_gap": 0.153, "electronic_polarisability_Å3_per_formula_unit": 7.77, "electronic_permittivity_tensor": [[5.8, 0, 0], [0, 5.8, 0], [0, 0, 4.03]], "born_charges_e": [{"site": "W", "mean": 9.62, "tensor": [[11.02, 0, 0], [0, 11.02, 0], [0, 0, 6.81]]}, {"site": "O1", "mean": -2.35, "tensor": [[-1.13, 0, 0], [0, -1.13, 0], [0, 0, -4.79]]}, {"site": "O2", "mean": -3.63, "tensor": [[-4.95, -3.28, -0.88], [-3.28, -4.95, -0.88], [-0.36, -0.36, -1.01]]}]}, "measured": ["Measured on WO3 (P21/c): electronic permittivity 5 (300 K).", "Measured on WO3 (P21/c): refractive index 2.5 (single crystal, 298 K, mean of principal indices, modified Chaulnes method).", "Measured on WO3 (P21/c): size of the birefringence 0.42 (single crystal, 298 K, maximum birefringence, modified Chaulnes method)."], "structure": {"origin_choice": 2, "cell": {"a": 5.301, "c": 3.969}, "sites": [["W", "2c", 0.25, 0.25, 0.0699], ["O", "2c", 0.25, 0.25, 0.5082], ["O", "4d", 0, 0, 0]], "relaxed_in": "r²SCAN", "starting_structure": "a calculated one from the Materials Project"}, "ground_state": {"method": "r²SCAN", "program": "dft", "energy_above_hull_meV_per_atom": 10, "magnetic_order": "none"}, "notes_on_the_results": {"notes": ["Where the gap without exact exchange is narrow or closed, as it is here, HSE06's electronic permittivity can be far off.", "The structure's stability wasn't tested in HSE06. In r²SCAN a vibration at Γ is imaginary, at 167i cm⁻¹.", "The remaining notes are on the crystal's structure and ground state.", "The crystal lies 10 meV per atom above another structure of this formula, a measured one (COD 2106293) in space group P-1.", "At its size, the gap in r²SCAN is typically 20 to 40% too narrow, by our tests, and can be under half the real one."]}, "run_times": {"this_property": ["HSE06 single point (8 atoms, 72 k-points): 16 s on 16 vCPUs (Intel Xeon).", "HSE06 DFPT permittivity and Born charges with their ground state (8 atoms, 72 k-points, 640-point k-mesh for the field's response in a reduced basis, 3×3×3 k-mesh for the exact exchange in that response): 5.6 min on 16 vCPUs (Intel Xeon).", "Together these used 94 vCPU-minutes."]}}